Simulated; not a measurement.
{"film": "amorphous SnO₂", "defect": "an oxygen vacancy", "series": "Oxygen vacancies in amorphous SnO₂, from site to site", "method": "Plane-wave PAW DFT in our DFT code, at the one k-point (¼, ¼, ¼) and at the film's own fixed lattice. r²SCAN found the structures, with the middle of a smooth cutoff at 330 eV in the searches and then at 540 eV. HSE06, DD-PBE0 and HISS are single points at those structures, at 510 eV. DD-PBE0 has 1/ε∞ = 0.259 of exact exchange, by the film's calculated ε∞, and HISS is a double range-separated hybrid. An even number of electrons was relaxed without spin, and then tested for a lower magnetic state in r²SCAN, but in the hybrids only at saddles with a narrow gap. \"HSE06, relaxed\" is no single point, but has each structure converged again in HSE06. At each charge DFT relaxed starting structures about the site, and for a full shell that stayed there a learned potential proposed more. The lowest form at the site was taken, which needn't be the lowest in the cell. Where hops were searched, it then settled, step by step, into any lower minimum that it reaches with its electrons kept, either over less than 0.2 eV or, if that minimum is no hop away, by a way no higher than its lowest hop. Values are for the settled form unless they say otherwise. A vacancy lies at that O site of the perfect film which is left over when all O are matched to those by the least movement, so it can move while trapped electrons stay on some of the same metals. An ionised one often settles at another site, and its main level then includes that move. Annealing, which wasn't done, would let an ionised one find lower sites and the glass close up further about it, and so raise its levels. Where no other start held two electrons, some moved metals or an O by 1 to 3 Å to make room for them, and how fast such a form arises is unknown. A formation energy has the Fermi level at the conduction edge, counts O from ½O₂ and H from ½H₂ at rest, and has Kumagai and Oba's correction for a charge's images. A level (q/q′) is the Fermi level at which those charges tie. Levels are counted from the same method's conduction edge in the perfect cell, with its atoms at rest, so a negative one is in the gap and a positive one in the band. That edge is at Γ, from a 2×2×2 mesh. Electrons that spread over more than a quarter of the atoms are the band's, and give no value. Atoms' shares and charges, lengths and harmonic wavenumbers are r²SCAN's. A free energy adds the ideal gas and three modes for each atom that comes or goes, and no other change in the film's vibrations or edges. To see whether the glass itself had relaxed, each full shell's form was undone, with any missing O put back in the best of up to 25 holes. A form one hop away wasn't, and may include such a gain. It's the end of one of the lowest few hops, and others may end lower. A metal counts as bonded to O and to H within 2.6 and 2.35 Å for Sn. A bond to O is broken or made if it passes that by 0.15 Å on both sides. Coordinates are in Å from the O, the vacant site, the H or the middle of two H.", "film's_making": "The film is modelled by 6 cubic and periodic cells of 156 atoms, with no surface and no hydrogen of their own. They're fully oxidised (Sn at +4), so no cation dopes them, and they have no carriers. A learned potential cooled each from a melt, at 30 K/ps from 1,900 to 700 K, at no pressure. r²SCAN relaxed the cells to zero pressure, though a cube keeps a shear stress, mostly of 1 to 2 GPa, and aged them: it put a vacancy (neutral, and +2) or a proton at each O, or a hydride beside each metal atom, relaxed, undid that and relaxed again, and kept forms that were over 0.04 eV lower with no O–O or metal–metal bond. A wider search can still find lower ones. A sputtered or ALD film isn't made so, and its structure may differ.", "known_errors": "A random sample of defects was repeated, across some tens of amorphous oxides of In or Sn with various other cations. At the same structures, 34 r²SCAN levels differed in VASP by 0.03 eV, and 70 formation energies by 0.05 (root mean squares; 2 and 4% of the gap). From each method's conduction edge, 136 levels lay on average 0.53 eV higher in r²SCAN than in the RPA with G₀W₀'s edge, and 0.38 higher in HSE06 (20 and 14% of G₀W₀'s gap). DD-PBE0's and HISS's differed from the RPA's by 2 and 4% of it (root mean squares), though their gaps are 19 and 23% wider. None of those was a one-electron level, or that of a hydroxyl's own search. The following tests are of the same methods in amorphous In–Ga–Zn oxides, and not in this film. At 34 sites r²SCAN's search was repeated with twice the effort and another seed. Of their 60 forms, 49 kept their energy within 0.05 eV. Seven came out lower, by up to 0.4 eV (about 30% of r²SCAN's gap), and four higher, by up to 0.75. Forms in five compositions were relaxed again in cells eight times as large, in r²SCAN at the lower cutoff and with no new search. Some bare vacancies then gave their electrons to the band, and fell by 0.4 to 1.5 eV (30% of r²SCAN's gap or more), so the small cell can hold forms that a film wouldn't. They were all three neutral ones whose filled level lay within 0.3 eV of the conduction edge, three of 13 from there to 0.7, and seven of nine at +1 within 0.6, but none of 13 deeper forms. With electrons kept at the defect, 39 levels moved by 0.05 eV (root mean square; 4% of that gap), and 81 formation energies by 0.06, but 20 others, in which more than five atoms move over 0.5 Å, by 0.18 (15%). Where the ionised vacancy barely stays at its site, how far it settles depends on the search. ", "lab_check": "Nothing that this method gives for defects in this film has been checked against measurements. Against six measured amorphous oxides with Sn or Mg, HSE06's gaps were on average 31% too narrow, and HISS's and DD-PBE0's 12 and 15% off (root mean squares). What follows is of the same method in oxides of In, Ga and Zn alone. We found no measured thermodynamic level or formation energy of this defect in an amorphous film, so those and their trends with composition are unchecked. In crystalline ZnO, each method makes the vacancy deep, with no stable +1 charge, as is observed. Its filled level's depth there was 32% (1.0 eV) less than its absorption peak's energy in HSE06, which misses our bar of 0.8 eV, and 9 to 11% less in DD-PBE0 and HISS. With no bar set, 53 neutral vacancies' filled levels in amorphous InGaZnO₄ were compared with the mean optical depths of states in two sorts of transistor, which were put down to vacancies only by comparison with DFT. On average HSE06's were 17 and 31% too shallow, DD-PBE0's 36 and 13% too deep, and HISS's within 15%. HSE06's gap of amorphous InGaZnO₄ is 21% under measured ones, and DD-PBE0's and HISS's are 8 to 9% over.", "cell": {"atoms": "Sn52 O104", "side_Å": 12.57, "film's_density_g/cm³": 6.41}, "site": "cell 5, site 114 (Sn3), an O that was chosen at random, apart from its cell's others", "that_O_in_the_perfect_film": {"its_metals_(and_how_many_O_each_has)": "Sn at 1.99 Å (6 O), Sn at 2.06 Å (6 O), Sn at 2.18 Å (6 O)", "Bader_charge_e": -1.3, "electron's_potential_energy_over_the_mean_at_O_eV": -0.01, "atoms_within_3.5_Å_xyz": "O 0.00 0.00 0.00; Sn -0.92 1.11 1.38; Sn 1.06 1.00 -1.45; Sn -0.36 -2.04 0.68; O -1.26 -0.82 2.05; O 2.54 -0.32 -0.85; O 0.53 -0.60 -2.67; O -1.82 -2.07 -0.72; O 0.81 1.12 2.50; O -2.04 0.56 -1.92; O 1.44 2.47 0.01; O 1.46 -1.96 1.73; O 0.76 -2.82 -0.85; O -2.97 1.01 0.93; O -0.21 2.52 -2.08; Sn -1.56 -1.19 -2.65; O -1.30 2.96 0.69"}, "cell's_gap_eV": {"r²SCAN": 1.01, "HSE06": 2.04, "DD-PBE0": 2.82, "HISS": 3.04, "HSE06, relaxed": 2.14}, "calculated_static_permittivity_in_the_correction": 13.4, "charges": [{"charge": "+2", "starting_structures": "30, of which 15 went to another place or bonding", "has_settled_at_another_O_site": {"its_metals_(and_how_many_O_each_has)": "Sn at 2.12 Å (6 O), Sn at 2.18 Å (6 O), Sn at 2.21 Å (6 O), Sn at 2.52 Å (6 O)", "Bader_charge_e": -1.3, "electron's_potential_energy_over_the_mean_at_O_eV": 0.35}, "from_the_chosen_site_Å": 4.55, "film's_change": {"furthest_move": "O by 2.87 Å", "move_over_0.5_Å": "3 O and 1 Sn", "bonds_broken": "4 Sn–O", "bonds_made": "5 Sn–O"}, "atoms_within_3.5_Å_xyz": "O 0.74 -0.61 -1.98; O -1.23 -1.72 -0.83; Sn 0.79 -2.09 -0.63; O 1.33 1.70 1.15; Sn -0.93 -0.72 2.16; Sn -1.26 -0.13 -2.17; O -1.71 1.03 1.62; O 0.38 -2.10 1.46; O -0.79 2.21 -1.12; O 2.58 -1.20 -0.31; Sn 1.22 2.62 -0.67; O -2.81 0.66 -1.29; O -2.68 -1.42 1.34; O 2.56 1.52 -1.63", "formation_energy_eV": {"r²SCAN": 1.33, "HSE06": 1.31, "DD-PBE0": 2.01, "HISS": 2.32, "HSE06, relaxed": 1.49}, "of_which_the_images'_correction_in_r²SCAN_eV": 0.38, "formation_energy_at_the_chosen_site,_before_it_settles_eV": {"r²SCAN": 3.15, "HSE06": 3.25, "DD-PBE0": 3.97, "HISS": 4.47, "HSE06, relaxed": 3.41}}, {"charge": "+1", "starting_structures": "4, of which 1 gave electrons to the conduction band", "trapped_electrons": {"of_the_highest_filled_level": "Sn with 5 O has 19% (and gains 0.39 e), Sn with 5 O has 8% (and gains 0.21 e)", "closest_of_those_metals": "Sn–Sn at 3.42 Å, against 3.45 in the perfect film"}, "film's_change": {"furthest_move": "O by 0.64 Å", "move_over_0.5_Å": "1 O", "bonds_broken": "1 Sn–O", "bonds_made": "1 Sn–O"}, "trapped_electrons'_Kohn–Sham_level_eV": {"r²SCAN": -0.21, "HSE06": -0.57, "DD-PBE0": -1.26, "HISS": -1.04, "HSE06, relaxed": -0.73}, "formation_energy_eV": {"r²SCAN": 3.36, "HSE06": 3.4, "DD-PBE0": 3.79, "HISS": 4.36, "HSE06, relaxed": 3.47}, "of_which_the_images'_correction_in_r²SCAN_eV": 0.09}, {"charge": "0", "starting_structures": "30, of which 1 gave electrons to the conduction band", "trapped_electrons": {"of_the_highest_filled_level": "Sn with 5 O has 20% (and gains 0.74 e), Sn with 5 O has 11% (and gains 0.41 e)", "closest_of_those_metals": "Sn–Sn at 2.93 Å, against 3.45 in the perfect film"}, "film's_change": {"furthest_move": "O by 0.60 Å", "move_over_0.5_Å": "1 O", "bonds_broken": "1 Sn–O", "bonds_made": "1 Sn–O"}, "atoms_within_3.5_Å_xyz": "Sn -0.75 1.10 0.95; Sn 0.99 1.05 -1.40; O -1.12 -0.79 1.80; Sn -0.39 -2.34 0.75; O 2.38 -0.35 -0.74; O -1.97 0.54 -1.77; O 0.47 -0.59 -2.61; O 0.85 1.24 2.35; O -1.82 -2.09 -0.67; O 1.48 2.62 0.00; O 0.72 -2.84 -0.85; O 1.40 -2.06 1.76; O -2.87 0.99 0.88; Sn -1.59 -1.20 -2.61; O -0.22 2.61 -2.12; O -1.36 3.05 0.66; Sn 1.94 -0.40 2.88", "trapped_electrons'_Kohn–Sham_level_eV": {"r²SCAN": -0.5, "HSE06": -1.04, "DD-PBE0": -1.75, "HISS": -1.6, "HSE06, relaxed": -1.2}, "formation_energy_eV": {"r²SCAN": 3.33, "HSE06": 3.16, "DD-PBE0": 3.2, "HISS": 3.7, "HSE06, relaxed": 3.15}}], "level_(+2/0)_from_the_conduction_edge_eV": {"r²SCAN": 1.0, "HSE06": 0.92, "DD-PBE0": 0.59, "HISS": 0.69, "HSE06, relaxed": 0.83}, "stable_charge_at_the_conduction_edge,_before_any_hop": {"r²SCAN": "+2", "HSE06": "+2", "DD-PBE0": "+2", "HISS": "+2", "HSE06, relaxed": "+2"}, "those_methods_agree_on_it": true, "levels_with_every_charge_at_the_chosen_site_eV": {"(+2/0)": {"r²SCAN": 0.09, "HSE06": -0.05, "DD-PBE0": -0.38, "HISS": -0.38, "HSE06, relaxed": -0.13}, "(+2/+1)": {"r²SCAN": 0.21, "HSE06": 0.14, "DD-PBE0": -0.18, "HISS": -0.11, "HSE06, relaxed": 0.06}, "(+1/0)": {"r²SCAN": -0.03, "HSE06": -0.24, "DD-PBE0": -0.59, "HISS": -0.66, "HSE06, relaxed": -0.32}}, "correlation_energy_U_there,_the_second_electron's_level_less_the_first's_eV": {"r²SCAN": -0.24, "HSE06": -0.38, "DD-PBE0": -0.41, "HISS": -0.55, "HSE06, relaxed": -0.38}, "notes": ["At charge +1, in r²SCAN and HSE06, the highest filled level lies over the conduction edge or within 0.6 eV of it, so in a larger cell the band may take its electrons."], "note_on_the_runs": "A run of rough relaxations has up to four, with the time of all and the steps of the longest.", "run_times": ["rough r²SCAN relaxations of a search, in our DFT code, 24 runs (155 to 156 atoms): 70 to 1,039 s each on 4 vCPUs (AMD EPYC, Intel Xeon).", "relaxations with a learned potential, and not DFT, 2 runs (155 atoms): 8 to 12 s each on one shared H100.", "r²SCAN relaxation and single point, in our DFT code, 5 runs (155 to 156 atoms): 192 to 733 s each on 8 vCPUs (AMD EPYC, Intel Xeon).", "single points in HSE06, DD-PBE0, HISS, with the search for lower states, in our DFT code, 5 runs (155 to 156 atoms): 35 to 108 s each on one H100.", "HSE06 relaxation and single point, in our DFT code, 5 runs (155 to 156 atoms): 21 to 61 s each on one H100.", "the molecule O₂ in each method, in our DFT code (2 atoms): 82 s on one H200.", "r²SCAN force constants by finite differences, in our DFT code (156 atoms): 462 s on 8 vCPUs (Intel Xeon).", "single points in r²SCAN, HSE06, DD-PBE0, HISS, with the search for lower states, in our DFT code (156 atoms): 104 s on one H100.", "single points in HSE06, with the search for lower states, in our DFT code (156 atoms): 41 s on one H100."]}